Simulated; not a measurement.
{"formula": "BaCaCdBi2", "space_group": "Cmc2_1", "property": "refractive index and optical absorption", "method": {"name": "r²SCAN+rVV10 by independent particles, moved to HSE06's gap, without excitons, local fields, phonons or spin–orbit coupling", "program": "dft", "known_error": "In our test on PbTe, whose gap spin–orbit coupling nearly closes, this method falsely made it a solar cell of 28% efficiency."}, "notes": ["If p, d or f levels of Bi form a band edge, spin–orbit coupling mixes them, which can shrink the spread between polarisations.", "The onsets share the error of HSE06's gap. In our tests on 56 compounds of Tl, Pb or Bi, HSE06 without spin–orbit coupling missed the measured gap by 0.5 eV on average, and was usually too wide.", "The remaining notes are on the crystal's structure and ground state.", "Without spin–orbit coupling, the gap in r²SCAN+rVV10 of a compound of Pb, Bi or Po can be far wider than the real one, as it is in PbTe and Bi₂Te₃.", "With spin–orbit coupling a gap in r²SCAN+rVV10 is usually too narrow, so it needn't be nearer the real one than the gap without."], "caution": "Some of these results are doubtful; see the notes after them.", "values": {"refractive_index_at_long_wavelengths": 3.63, "electronic_permittivity": 13.2, "refractive_index_at_589_nm": 4.83, "refractive_index_at_589_nm_by_polarisation": {"along a": 4.81, "along b": 4.8, "along c": 4.94}, "birefringence_at_long_wavelengths": 0.088, "birefringence_at_589_nm": 0.139, "abbe_number": null, "onset_of_direct_absorption_at_1_per_μm_eV": 0.72, "onset_above_band_gap_eV": 0.2, "onset_of_direct_absorption_at_10_per_μm_eV": 1.72, "direct_absorption_at_589_nm_per_μm": 25, "efficiency_of_an_ideal_solar_cell_0.5_μm_thick_by_direct_absorption_percent": 14.0}, "structure": {"cell": {"a": 4.834, "b": 18.937, "c": 7.513}, "sites": [["Ba", "4a", 0, 0.1981, 0], ["Ca", "4a", 0, 0.0186, 0.3079], ["Cd", "4a", 0, 0.406, 0.1375], ["Bi", "4a", 0, 0.1672, 0.516], ["Bi", "4a", 0, 0.4391, 0.5305]], "relaxed_in": "r²SCAN+rVV10", "starting_structure": "a calculated one, made by putting other elements into a structure from the Materials Project or the Crystallography Open Database and relaxing it with the learned potential PET-OMat"}, "ground_state": {"method": "r²SCAN+rVV10", "program": "dft", "energy_above_hull_meV_per_atom": 0, "magnetic_order": "none"}, "notes_on_the_results": {"notes": ["Spin–orbit coupling takes much of HSE06's gap, so this spectrum, which lacks it, may be far from the real one.", "Every transition is moved up by 0.10 eV, which makes the least direct gap 0.53 eV, as in HSE06. That is also its band gap.", "The transition across r²SCAN+rVV10's least direct gap, at Γ, is allowed: its Kane energy 2|p|²/m is 2.68 eV, as a mean over polarisations (0.00 along a, 0.00 along b and 8.0 along c). Another strong transition lies only 0.10 eV higher, and isn't counted.", "Some polarisation reaches 1 per μm at 0.57 eV, and at 1.14 eV all of them do, a spread of 0.57 eV. By axis, it is first reached at 1.14 eV along a, 0.83 eV along b and 0.57 eV along c.", "Up to 8 eV, the mean ε₂, smoothed by 0.1 eV, has a peak of 19 at 2.7 eV.", "Light of 589 nm lies above the direct gap, so the index there is the real part of a complex one, which we haven't tested and which can change fast with the wavelength. The mean index doesn't rise from 656 nm to 486, where it is 4.50 and 4.07, so it has no Abbe number.", "Sunlight (AM1.5G) offers 66.0 mA/cm² above the band gap of 0.53 eV, of which a film 500 nm thick on a mirror, with no reflection at its front, absorbs 58.2. With only the radiative loss of a perfect absorber with that gap, a film's efficiency would be 14.0%.", "Spin–orbit coupling, which is left out, leaves little or no band gap, and may move the onsets too. A solar cell's efficiency could be far from this one."]}, "run_times": {"this_property": ["HSE06 single point with band energies (10 atoms, 48 k-points, bands at 1 k-point): 28 s on 16 vCPUs (AMD EPYC).", "r²SCAN+rVV10 single point with independent-particle optics (10 atoms, 135 k-points, 150 bands, k·p interpolation between the k-points): 2.1 min on 4 vCPUs (Intel Xeon).", "r²SCAN+rVV10 single point with independent-particle optics (10 atoms, 135 k-points, 1 k-point for the optics, 34 empty bands): 68 s on 4 vCPUs (AMD EPYC).", "Together these used 20 vCPU-minutes."]}}